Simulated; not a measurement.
{"formula": "FePdAu", "space_group": "I4mm", "property": "magnetocrystalline anisotropy and orbital moments", "method": {"name": "r²SCAN with spin–orbit coupling, in the projected form, by second variation, summed by tetrahedra", "program": "dft", "known_error": "On 20 ferromagnetic metals in our tests, given their measured structures and orders, it had the measured easy direction for 16 and the anisotropy constant within a factor of two for 10, but another order can reverse its sign. r²SCAN has no unique form for spins that can tilt. On 60 random magnets with small cells, in the DFT code but with smearing, older PAW data and coarser k-meshes, the spin–orbit part in its multicollinear form, which we trust less, differed from the projected form's by a median of 21%, and had the other sign for 6. In the projected form, second variation came within 10% of self-consistent runs for 56 of the 58 of those that had both."}, "notes": ["These values belong to the calculated collinear order, which may well not be the real one, and another order would have others.", "With so heavy an element, second variation can be a third off a self-consistent result.", "The anisotropy is for 0 K, and includes the dipolar energy. We haven't tested the orbital moments against measurements.", "The remaining notes are on the crystal's structure and ground state.", "r²SCAN puts the magnetic metals Cr, Fe and Co too low in energy beside many of their compounds, so one that has been made can seem unstable, most of all where that element is among its competing phases.", "r²SCAN can give a metal moments that are too large, or that the real one lacks, and can choose the wrong order."], "caution": "The crystal's structure or ground state is in some doubt; see the notes after the results.", "structure": {"cell": {"a": 2.796, "c": 11.52}, "sites": [["Fe", "2a", 0, 0, 0], ["Pd", "2a", 0, 0, 0.349], ["Au", "2a", 0, 0, 0.665]], "relaxed_in": "r²SCAN", "starting_structure": "a calculated one from the Alexandria database"}, "values": {"anisotropy_constant_MJ_per_m3": -1.45, "anisotropy_energy_meV_per_magnetic_atom": -0.41, "easy_plane_at_right_angles_to": "c", "direction_is_clear_of_the_k_point_error": true, "field_that_turns_it_out_of_the_plane_T": 3.9, "spin_magnetisation_T": 0.93, "orbital_moments_μB": {"spins along c": {"Fe": 0.054, "Pd": 0.029, "Au": 0.022}, "spins along [110]": {"Fe": 0.03, "Pd": 0.029, "Au": 0.031}}}, "ground_state": {"method": "r²SCAN", "program": "dft", "energy_above_hull_meV_per_atom": 44, "magnetic_order": "ferromagnetic", "kind_of_order_is_decided_in_this_method": false}, "notes_on_the_results": {"notes": ["Spin–orbit coupling is added to the collinear state by second variation. In r²SCAN the spin moments within atomic spheres are Fe 3.32, Pd 0.30, Au 0.06 μB. The magnetic atoms are taken to be those of Fe.", "The spins lie in the plane at right angles to c. Along c they cost 0.41 meV per magnetic atom more, so K = −1.45 MJ/m³, to within about 0.17 from the k-points and how they are summed.", "In meV per magnetic atom, the energy along [110] less that along c is made of −0.278 from spin–orbit coupling in second variation with smearing, −0.043 from removing the smearing and −0.086 from the dipolar fields between the atoms (without a sample's shape). Half the change in each element's spin–orbit energy is Fe +0.217, Pd −0.313, Au −0.233. That splits what two elements cause together equally between them, and would add up to the first part if second order were exact.", "Orbital moments are means over a site's atoms, projected on orthogonalised (Löwdin) atomic orbitals, in second variation, and positive where parallel to the atom's spin.", "As a magnet it has no easy axis, and so no magnetic hardness.", "The dipolar part is summed over the spin density of the run without spin–orbit coupling. It leaves out each atom's field on itself, taking an atom to be all the points that lie nearest to it. With touching spheres as the atoms, it would be −0.084 meV per magnetic atom, in place of −0.086.", "In its projected form, r²SCAN sees the spin density only along the direction that is being tested, so a tilt of the spins away from that direction has no exchange field.", "The finest k-mesh has 30,375 points. The directions' energies are summed on it by tetrahedra, which have no smearing but converge more slowly with the k-mesh. The density, the spin and orbital moments and the elements' shares have a Gaussian smearing of 0.1 eV. The PAW data and the cutoff, of 561 eV, are the defaults of the DFT code.", "The remaining notes are on the crystal's structure and ground state.", "The magnetic order is undecided, since the lowest states are too close to rank with confidence."]}, "run_times": {"this_property": ["r²SCAN single point (3 atoms, 1,125 k-points, spin-polarised): 37 s on 4 vCPUs (Intel Xeon).", "NumPy and SciPy, dipolar sum over the spin density: 2 s on 4 vCPUs (Intel Xeon).", "r²SCAN single point with force-theorem magnetic anisotropy, continued from the converged state, 2 runs (3 atoms, 1,125 k-points, spin-polarised): 4.4 min (9,000-point k-mesh for the non-self-consistent bands) and 9.9 min (30,375-point k-mesh for the non-self-consistent bands) on 4 vCPUs (Intel Xeon).", "Together these used 60 vCPU-minutes."]}}